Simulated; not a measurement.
{"subject": "A step of wet etching: the Si–As bond of SiH₂(OH)–AsH₂, attacked in water by F⁻ with NH₄⁺, with 3 further water molecules", "context": "The cluster is a free molecule that stands for one site of arsenic-doped silicon, with no lattice to hold it. The etchant is met in ammonium fluoride. Clusters and etchants are crossed systematically, so this needn't be a workable etch, and one step's rate isn't a film's etch rate.", "cluster_smiles": "O[SiH2:1][AsH2:2]", "etchant_smiles": "[F-:3].[NH4+]", "numbered_atoms": "1 is the centre, 2 leaves it, and 3 or an atom like it attacks. Protons on N, O, S and halogens are free to move, so the names are of the starting forms.", "total_charge": 0, "method": {"search": "A learned potential (OrbMol-v2), with a correction for the solvent that we fitted to DFT, searched at random for the complexes, intermediates and saddles, with protons passing directly or by way of the other molecules. It kept only paths on which the named etchant breaks the named bond, though a water may bind the centre too, and which leave the cluster's other bonds whole. So an attack by another of the molecules, on another bond or on a capping group may be faster. Most of that search ran on a quicker network that we taught to copy the potential, which then refined the lowest. All structures are closed shells, so no path by way of radicals, or of the solid's own electrons and holes, was searched.", "structures_and_vibrations": "B3LYP-D4 in PySCF, in a C-PCM continuum of water with SMD's radii (but at least 2 Å for metals), then converged the lowest candidates, followed each saddle downhill to both its ends by relaxations in short steps, and gave the vibrations, by differences of its forces. Its basis is def2-SVP on H to F, and def2-TZVP on heavier atoms without the main groups' f functions, with diffuse functions on N, chalcogens and halogens. Every structure, vibration and energy here is from DFT or beyond. ", "energies": "Final energies are single points by PySCF, in the def2-TZVPD basis with density fitting, in SMD's continuum of water at 25 °C, with SMD18's radii for Br and I and at least 2 Å for each metal. Elements past Kr have def2's scalar-relativistic core potentials, and there is no other relativity, no spin–orbit coupling and no counterpoise correction. The second continuum is C-PCM, with 1.2 times the van der Waals radii (1.32 Å for H, and at least 2.4 Å for metals) and no surface tensions. The values in a vacuum are on the same structures. There most ions with two or more negative charges don't bind their last electrons, which only the basis holds in. CCSD(T) is a composite estimate of its basis limit in a vacuum, with ωB97M-V's solvation energy added: Hartree–Fock in quadruple zeta, MP2's correlation extrapolated from triple and quadruple zeta (both by PySCF), and Psi4's DLPNO-CCSD(T) less its local MP2 in triple zeta, with its normal cut-offs, but for a tight one on pairs and looser ones on triples. The bases are jun-cc-pV(n+d)Z for H, B to F and Al to Cl, cc-pwCVnZ for the d block, and aug-cc-pwCVnZ less its highest diffuse shell for the heavier p block, with core potentials from Cu on. The d block's outer cores and the heavier p block's d shells are correlated, and other cores are frozen. On 14 small reactions of ours, the local approximation was 0.014 eV (0.6% of their mean size) from canonical CCSD(T) on average, and at most 0.04 eV (3%), and bound every complex a little too weakly.", "charges_and_bond_orders": "Charges, Wiberg's bond orders (both in intrinsic atomic orbitals) and frontier levels are ωB97M-V's in SMD. Atoms are numbered by their lines in that point's own structure, and angles are in degrees.", "free_energies": "A free energy adds to each method's energy the zero-point and thermal terms of a rigid rotor and harmonic oscillator, with Grimme's free-rotor entropy for soft modes, at 1 mol/L. Each state is the lowest arrangement that was found for it, with no symmetry number or entropy of conformers, so values are for one bond. Changes of conformer and of hydrogen bonds, the moves of protons away from an intermediate's centre or within the reactants' and products' complexes, and a metal's uptake of water are all taken to be fast.", "barriers_and_rates": "The barrier is the largest rise in free energy along the path, from the separate reactants, their complex, or any intermediate that is reached before that rise's top. B3LYP-D4, with estimated thermal terms, judges which minima off the path are so reached. But where such a minimum seemed deep enough to raise the barrier, and its way in lay within about 30 kJ/mol of that top, ωB97M-V at 25 °C settles it for all methods. Every method's barrier is along the path that is lowest by ωB97M-V, which needn't be its own lowest. Rates are Eyring's, with no tunnelling or recrossing. The continuum is that of pure water at 25 °C at every temperature, which is a rough stand-in for a hot or concentrated bath, and its own entropy is counted in the energy. Bringing molecules together costs a gas's entropy here, so a barrier from the separate reactants probably grows too fast with temperature, by roughly 15 kJ/mol in 100 K, and these rates give no reliable activation energy."}, "known_errors": "These calculations missed their check against measurements, in every method. On 31 measured rates of molecules in water, ωB97M-V's barriers are 13 kJ/mol (17%) off on average, which is over a hundredfold in rate. It orders 49 of 53 clearly different pairs of molecules' rates rightly, but its differences are about as far off as the measured ones are large. Against 19 etch rates of Si, Ge and their compounds, each taken as one site's barrier, it's 27 kJ/mol (30%) off, and orders only 16 of 21 clear pairs rightly, so it doesn't predict selectivities. Its 22 activation energies are 30 kJ/mol (51%) too low on average. No molecule tested an oxidation, fluoride's attack on Si, or any bond of Si or Ge but Si–O, and nothing tested HfO₂, ZrO₂, a low-k film or any III–V compound but AlN. In our own tests, three new searches in place of the one, with an earlier and less thorough way of following them up, moved 102 barriers by 4 kJ/mol (6%) on average, 13 of them by over 10, and by at most 26. Converging and vibrating the structures again in a triple-zeta basis on every atom moved 21 smaller cases' barriers by 1.2 kJ/mol (1.4%) on average, and by at most 4. The forces leave out the grid's response. Adding it, on a finer grid, moved 34 structures' free energies by 0.3 kJ/mol on average (0.4% of a typical barrier), and by at most 3.", "separate_reactants": {"about": "The zero of every level is the cluster alone at 1 mol/L, and the etchant together with its waters at 1 mol/L, each in the continuum. That leaves out the coming together of F⁻ and NH₄⁺ from a dilute bath, whose free energy is −6 kJ/mol by ωB97M-V at 1 mol/L, from three waters round each. The etchant's waters are arranged as in a further search, for forms with fewer hydrogen bonds, whose softer vibrations lower the free energy. ", "cluster": {"centre": "Si2", "centre's_charge": 0.97, "centre's_neighbours": [{"atoms": "Si2–As3", "group": "AsH₂, which leaves", "length_ang": 2.373, "bond_order": 0.99, "charge": -0.09}, {"atoms": "Si2–O1", "group": "OH", "length_ang": 1.666, "bond_order": 0.74, "charge": -0.91, "hydrogen_bonds_accepted": 0, "angle_from_the_leaving_atom": 115}, {"atoms": "Si2–H5", "group": "H", "length_ang": 1.487, "bond_order": 0.89, "charge": -0.18, "angle_from_the_leaving_atom": 108}, {"atoms": "Si2–H6", "group": "H", "length_ang": 1.481, "bond_order": 0.92, "charge": -0.17, "angle_from_the_leaving_atom": 110}], "highest_filled_eV": -9.138, "lowest_empty_eV": 1.042}, "etchant_with_its_waters": {"molecules": "F⁻ + NH₄⁺ + 3 H₂O", "highest_filled_eV": -11.274, "imaginary_modes_counted_as_real_per_cm": ["50i", "33i", "23i", "15i"]}}, "mechanism": "associative: the centre takes a new group, and the bond breaks afterwards", "lowest_path_found": [{"point": "the reactants' complex", "molecules": "AsSiH₅O + F⁻ + NH₄⁺ + 3 H₂O", "free_energy_at_25_C_kJ_per_mol": {"ωB97M-V": 32.7, "PBE0-D3(BJ)": 24.3, "r²SCAN-D4": 25.2, "LC-ωPBE-D3(BJ)": 34.2, "ωB97M-V in C-PCM": 27.6}, "energy_without_thermal_terms_by_ωB97M-V_kJ_per_mol": -45.7, "centre": "Si2", "centre's_charge": 0.98, "centre's_neighbours": [{"atoms": "Si2–As3", "group": "AsH₂, which leaves", "length_ang": 2.382, "bond_order": 0.95, "charge": -0.11}, {"atoms": "Si2–O1", "group": "OH", "length_ang": 1.651, "bond_order": 0.77, "charge": -0.92, "hydrogen_bonds_accepted": 1, "angle_from_the_leaving_atom": 112}, {"atoms": "Si2–H10", "group": "H", "length_ang": 1.483, "bond_order": 0.91, "charge": -0.17, "angle_from_the_leaving_atom": 113}, {"atoms": "Si2–H11", "group": "H", "length_ang": 1.489, "bond_order": 0.89, "charge": -0.18, "angle_from_the_leaving_atom": 107}]}, {"point": "saddle 1", "what": "Between the two ends of its descents, Si2–F4 forms.", "unstable_mode_per_cm": "123i", "that_mode_mostly_changes": ["Si2–F4"], "free_energy_at_25_C_kJ_per_mol": {"ωB97M-V": 49.6, "PBE0-D3(BJ)": 50.3, "r²SCAN-D4": 48.9, "LC-ωPBE-D3(BJ)": 53.4, "ωB97M-V in C-PCM": 43.8}, "energy_without_thermal_terms_by_ωB97M-V_kJ_per_mol": -23.0, "centre": "Si2", "centre's_charge": 0.99, "centre's_neighbours": [{"atoms": "Si2–As3", "group": "AsH₂, which leaves", "length_ang": 2.384, "bond_order": 0.93, "charge": -0.13}, {"atoms": "Si2–O1", "group": "OH", "length_ang": 1.693, "bond_order": 0.69, "charge": -0.88, "hydrogen_bonds_accepted": 1, "angle_from_the_leaving_atom": 117}, {"atoms": "Si2–F4", "group": "F", "length_ang": 2.156, "bond_order": 0.2, "charge": -0.66, "hydrogen_bonds_accepted": 2, "angle_from_the_leaving_atom": 83}, {"atoms": "Si2–H10", "group": "H", "length_ang": 1.511, "bond_order": 0.84, "charge": -0.24, "angle_from_the_leaving_atom": 99}, {"atoms": "Si2–H11", "group": "H", "length_ang": 1.483, "bond_order": 0.88, "charge": -0.19, "angle_from_the_leaving_atom": 119}]}, {"point": "intermediate 1", "what": "an adduct", "molecules": "AsSiH₅OF⁻ + NH₄⁺ + 3 H₂O", "free_energy_at_25_C_kJ_per_mol": {"ωB97M-V": 40.3, "PBE0-D3(BJ)": 38.0, "r²SCAN-D4": 39.6, "LC-ωPBE-D3(BJ)": 42.3, "ωB97M-V in C-PCM": 29.8}, "energy_without_thermal_terms_by_ωB97M-V_kJ_per_mol": -35.8, "centre": "Si2", "centre's_charge": 1.03, "centre's_neighbours": [{"atoms": "Si2–As3", "group": "AsH₂, which leaves", "length_ang": 2.405, "bond_order": 0.9, "charge": -0.16}, {"atoms": "Si2–O1", "group": "OH", "length_ang": 1.8, "bond_order": 0.53, "charge": -0.92, "hydrogen_bonds_accepted": 1, "angle_from_the_leaving_atom": 93}, {"atoms": "Si2–F4", "group": "F", "length_ang": 1.839, "bond_order": 0.37, "charge": -0.66, "hydrogen_bonds_accepted": 1, "angle_from_the_leaving_atom": 88}, {"atoms": "Si2–H10", "group": "H", "length_ang": 1.489, "bond_order": 0.88, "charge": -0.21, "angle_from_the_leaving_atom": 121}, {"atoms": "Si2–H11", "group": "H", "length_ang": 1.487, "bond_order": 0.88, "charge": -0.21, "angle_from_the_leaving_atom": 117}]}, {"point": "saddle 2", "what": "Between the two ends of its descents, Si2–As3 breaks.", "unstable_mode_per_cm": "60i", "that_mode_mostly_changes": ["Si2–As3"], "free_energy_at_25_C_kJ_per_mol": {"ωB97M-V": 46.4, "PBE0-D3(BJ)": 46.0, "r²SCAN-D4": 45.2, "LC-ωPBE-D3(BJ)": 57.9, "ωB97M-V in C-PCM": 31.3}, "energy_without_thermal_terms_by_ωB97M-V_kJ_per_mol": -28.5, "centre": "Si2", "centre's_charge": 1.34, "centre's_neighbours": [{"atoms": "Si2–As3", "group": "AsH₂, which leaves", "length_ang": 3.111, "bond_order": 0.28, "charge": -0.57}, {"atoms": "Si2–O1", "group": "OH", "length_ang": 1.653, "bond_order": 0.74, "charge": -0.92, "hydrogen_bonds_accepted": 1, "angle_from_the_leaving_atom": 84}, {"atoms": "Si2–F4", "group": "F", "length_ang": 1.671, "bond_order": 0.53, "charge": -0.64, "hydrogen_bonds_accepted": 0, "angle_from_the_leaving_atom": 176}, {"atoms": "Si2–H10", "group": "H", "length_ang": 1.469, "bond_order": 0.88, "charge": -0.2, "angle_from_the_leaving_atom": 78}, {"atoms": "Si2–H11", "group": "H", "length_ang": 1.471, "bond_order": 0.88, "charge": -0.2, "angle_from_the_leaving_atom": 80}]}, {"point": "intermediate 2", "what": "an intermediate with the bond broken and a new group on the centre", "molecules": "SiH₃OF + AsH₂⁻ + NH₄⁺ + 3 H₂O", "free_energy_at_25_C_kJ_per_mol": {"ωB97M-V": 32.4, "PBE0-D3(BJ)": 32.1, "r²SCAN-D4": 30.0, "LC-ωPBE-D3(BJ)": 45.6, "ωB97M-V in C-PCM": 17.1}, "energy_without_thermal_terms_by_ωB97M-V_kJ_per_mol": -32.9, "centre": "Si2", "centre's_charge": 1.43, "centre's_neighbours": [{"atoms": "Si2–As3", "group": "AsH₂, which leaves", "length_ang": 4.224, "bond_order": 0, "charge": -0.6}, {"atoms": "Si2–O1", "group": "OH", "length_ang": 1.626, "bond_order": 0.82, "charge": -0.91, "hydrogen_bonds_accepted": 1, "angle_from_the_leaving_atom": 41}, {"atoms": "Si2–F4", "group": "F", "length_ang": 1.638, "bond_order": 0.58, "charge": -0.59, "hydrogen_bonds_accepted": 1, "angle_from_the_leaving_atom": 94}, {"atoms": "Si2–H10", "group": "H", "length_ang": 1.475, "bond_order": 0.88, "charge": -0.2, "angle_from_the_leaving_atom": 81}, {"atoms": "Si2–H11", "group": "H", "length_ang": 1.472, "bond_order": 0.9, "charge": -0.18, "angle_from_the_leaving_atom": 150}]}, {"point": "saddle 3", "what": "Between the two ends of its descents, H9 moves from O1 to As3.", "unstable_mode_per_cm": "1033i", "that_mode_mostly_changes": ["O1–H9", "As3–H9"], "free_energy_at_25_C_kJ_per_mol": {"ωB97M-V": 37.2, "PBE0-D3(BJ)": 32.7, "r²SCAN-D4": 25.2, "LC-ωPBE-D3(BJ)": 47.2, "ωB97M-V in C-PCM": 18.4}, "energy_without_thermal_terms_by_ωB97M-V_kJ_per_mol": -18.3, "centre": "Si2", "centre's_charge": 1.43, "centre's_neighbours": [{"atoms": "Si2–As3", "group": "AsH₂, which leaves", "length_ang": 4.156, "bond_order": 0, "charge": -0.43}, {"atoms": "Si2–O1", "group": "OH", "length_ang": 1.617, "bond_order": 0.84, "charge": -0.94, "hydrogen_bonds_accepted": 2, "angle_from_the_leaving_atom": 38}, {"atoms": "Si2–F4", "group": "F", "length_ang": 1.635, "bond_order": 0.59, "charge": -0.61, "hydrogen_bonds_accepted": 0, "angle_from_the_leaving_atom": 107}, {"atoms": "Si2–H10", "group": "H", "length_ang": 1.479, "bond_order": 0.87, "charge": -0.21, "angle_from_the_leaving_atom": 77}, {"atoms": "Si2–H11", "group": "H", "length_ang": 1.477, "bond_order": 0.88, "charge": -0.2, "angle_from_the_leaving_atom": 142}], "other_changing_bonds": [{"atoms": "O1–H9", "length_ang": 1.192, "bond_order": 0.44}, {"atoms": "As3–H9", "length_ang": 1.868, "bond_order": 0.47}]}, {"point": "the products' complex", "molecules": "SiH₂OF⁻ + AsH₃ + NH₄⁺ + 3 H₂O", "free_energy_at_25_C_kJ_per_mol": {"ωB97M-V": -29.8, "PBE0-D3(BJ)": -20.5, "r²SCAN-D4": -30.8, "LC-ωPBE-D3(BJ)": -18.0, "ωB97M-V in C-PCM": -31.5}, "energy_without_thermal_terms_by_ωB97M-V_kJ_per_mol": -95.7, "centre": "Si2", "centre's_charge": 1.41, "centre's_neighbours": [{"atoms": "Si2–As3", "group": "AsH₃, which leaves", "length_ang": 4.434, "bond_order": 0, "charge": 0.1}, {"atoms": "Si2–O1", "group": "O", "length_ang": 1.589, "bond_order": 0.96, "charge": -1.05, "hydrogen_bonds_accepted": 3}, {"atoms": "Si2–F4", "group": "F", "length_ang": 1.646, "bond_order": 0.57, "charge": -0.62, "hydrogen_bonds_accepted": 0}, {"atoms": "Si2–H10", "group": "H", "length_ang": 1.486, "bond_order": 0.85, "charge": -0.23}, {"atoms": "Si2–H11", "group": "H", "length_ang": 1.487, "bond_order": 0.85, "charge": -0.23}]}], "barrier": {"at_25_C_kJ_per_mol": {"ωB97M-V": 49.6, "PBE0-D3(BJ)": 50.3, "r²SCAN-D4": 48.9, "LC-ωPBE-D3(BJ)": 57.9, "ωB97M-V in C-PCM": 43.8}, "range_over_the_methods_kJ_per_mol": 14.1, "that_range_as_percent_of_ωB97M-V's_barrier": 28, "by_ωB97M-V_it_runs": "from the separate reactants to saddle 1", "its_parts_by_ωB97M-V_kJ_per_mol": {"energy_in_a_vacuum": -76.5, "the_continuum": 53.5, "zero_point_energy": 13.0, "thermal_enthalpy": -4.3, "minus_T_times_entropy": 63.9}, "the_same_rise_by_the_structures'_B3LYP-D4_kJ_per_mol": 58.4}, "rates": [{"celsius": 25, "barrier_by_ωB97M-V_kJ_per_mol": 49.6, "log10_of_the_rate_per_second_with_1_mol_per_L_of_etchant_with_its_parts_together": {"ωB97M-V": 4.1, "PBE0-D3(BJ)": 4.0, "r²SCAN-D4": 4.2, "LC-ωPBE-D3(BJ)": 2.6, "ωB97M-V in C-PCM": 5.1}}, {"celsius": 80, "barrier_by_ωB97M-V_kJ_per_mol": 60.9, "log10_of_the_rate_per_second_with_1_mol_per_L_of_etchant_with_its_parts_together": {"ωB97M-V": 3.9, "PBE0-D3(BJ)": 3.8, "r²SCAN-D4": 4.0, "LC-ωPBE-D3(BJ)": 2.6, "ωB97M-V in C-PCM": 4.7}}], "net_reaction": {"about": "That bond's reaction with the neutral reagent, between separate molecules in the continuum with no explicit water, each at 1 mol/L but for water, which is pure. Against eight measured equilibria, ωB97M-V's net reactions are 28 kJ/mol (109%) too favourable for the four in which HF replaces a borate's OH, and 6 (47%) off on average for the rest. Against the NBS tables (Wagman et al., J. Phys. Chem. Ref. Data 11, Suppl. 2, 1982), ωB97M-V in SMD hydrates a lone HF 14 kJ/mol (43%) too weakly, and a water 4 kJ/mol (16%) too strongly, which by itself makes the side with HF too high.", "smiles": "F + O[SiH2][AsH2] >> O[SiH2]F + [AsH3]", "free_energy_at_25_C_kJ_per_mol": {"ωB97M-V": -116.6, "PBE0-D3(BJ)": -99.7, "r²SCAN-D4": -114.0, "LC-ωPBE-D3(BJ)": -107.5, "CCSD(T)": -113.5, "ωB97M-V in C-PCM": -118.5}, "energy_without_thermal_terms_by_ωB97M-V_kJ_per_mol": -109.4}, "other_saddles_or_held_points": {"about": "These are the structures' own B3LYP-D4 energies, with no thermal terms, above the reactants' complex. None is on the paths above.", "list": [{"between": ["an adduct", "a side reaction's product"], "is_a_saddle": true, "energy_kJ_per_mol": 85.3, "changing_bonds_ang": ["Si–As 3.08"]}, {"between": ["the reactants' complex", "intermediate 2"], "is_a_saddle": true, "energy_kJ_per_mol": 86.9, "changing_bonds_ang": ["Si–As 2.87"]}, {"between": ["the reactants' complex", "an adduct"], "is_a_saddle": true, "energy_kJ_per_mol": 88.8, "changing_bonds_ang": ["Si–O 1.99", "F–H 1.07", "O–H 1.23", "O–H 1.30", "O–H 1.19"]}]}, "starts_in_the_search": 28452, "series": ["SiH₂(OH) bound to a dopant, in which what changes is the group that leaves", "SiH₂(OH)–AsH₂ with each etchant"], "structures_ang": {"the separate cluster": ["O -0.643 0.157 1.534", "Si -0.761 0.339 -0.118", "As 1.219 -0.132 -1.340", "H -0.331 -0.695 1.877", "H -1.839 -0.531 -0.658", "H -1.136 1.759 -0.305", "H 2.106 0.590 -0.330", "H 1.386 -1.488 -0.660"], "the reactants' complex": ["O 1.259 -0.484 1.288", "Si 0.265 -1.392 2.246", "As -1.960 -1.465 1.398", "F 0.731 1.916 0.747", "N -1.532 1.571 -0.571", "O 2.025 1.962 -1.532", "O 1.663 -0.803 -1.463", "O -0.992 -0.745 -2.107", "H 1.035 0.492 1.117", "H 0.891 -2.735 2.320", "H 0.184 -0.822 3.619", "H -2.375 -2.464 2.476", "H -1.639 -2.561 0.385", "H -1.762 2.385 -1.149", "H -2.309 1.384 0.072", "H -1.386 0.731 -1.179", "H -0.647 1.755 -0.015", "H 1.586 2.021 -0.641", "H 2.934 2.266 -1.391", "H 1.573 -0.856 -0.486", "H 1.885 0.147 -1.607", "H -0.023 -0.830 -1.909", "H -1.406 -1.475 -1.619"], "saddle 1": ["O -1.829 -0.881 0.320", "Si -1.426 0.507 1.202", "As 0.890 1.005 1.464", "F -1.076 1.246 -0.792", "N 1.930 -1.828 -0.613", "O -0.807 3.859 -1.021", "O -0.222 -3.064 0.725", "O 0.766 0.110 -2.251", "H -1.770 -0.727 -0.637", "H -1.687 -0.125 2.549", "H -2.411 1.616 1.194", "H 0.784 1.308 2.956", "H 0.801 2.469 1.060", "H 2.533 -1.330 0.050", "H 1.491 -1.127 -1.265", "H 1.178 -2.331 -0.083", "H 2.492 -2.500 -1.145", "H -0.904 2.878 -0.922", "H -0.148 4.101 -0.355", "H -0.089 -3.175 1.678", "H -0.863 -2.316 0.640", "H 0.319 -0.245 -3.035", "H 0.050 0.552 -1.720"], "intermediate 1": ["O -0.881 -2.230 -0.483", "Si -0.335 -0.926 -1.597", "As 1.867 -0.827 -0.636", "F 0.136 0.484 -2.679", "N -1.148 -1.389 2.095", "O 0.617 0.813 2.193", "O 0.768 2.794 -1.535", "O -0.711 2.753 0.772", "H -0.388 -3.060 -0.564", "H -0.602 -1.709 -2.835", "H -1.375 -0.036 -1.016", "H 2.665 -0.668 -1.923", "H 2.089 -2.331 -0.549", "H -0.888 -2.107 2.778", "H -1.056 -1.775 1.108", "H -0.516 -0.558 2.198", "H -2.118 -1.106 2.267", "H 1.258 0.476 1.539", "H 0.130 1.525 1.705", "H 1.705 2.733 -1.295", "H 0.566 1.939 -1.987", "H -1.586 2.420 0.520", "H -0.199 2.784 -0.076"], "saddle 2": ["O -0.077 -2.034 -0.772", "Si -0.473 -1.739 -2.349", "As -0.650 1.227 -1.426", "F -0.362 -3.290 -2.959", "N 2.012 -0.500 0.402", "O -0.484 2.969 1.436", "O 0.319 0.558 2.392", "O -1.528 -1.174 1.294", "H 1.359 -1.141 -0.100", "H 0.591 -1.111 -3.145", "H -1.889 -1.457 -2.636", "H 0.848 1.511 -1.603", "H -1.005 2.011 -2.697", "H 1.493 -0.070 1.203", "H -0.675 -1.700 -0.043", "H 2.828 -1.018 0.743", "H 2.319 0.238 -0.241", "H -0.648 2.594 0.524", "H -1.360 3.244 1.749", "H 0.519 0.568 3.340", "H 0.030 1.479 2.156", "H -0.913 -0.550 1.752", "H -2.254 -0.614 0.980"], "intermediate 2": ["O 0.322 0.302 -2.212", "Si -0.802 -0.529 -3.042", "As 1.930 -1.184 0.113", "F -2.119 -0.755 -2.093", "N -0.746 1.095 1.757", "O 1.732 0.394 3.049", "O -1.744 -1.387 0.735", "O -0.227 2.537 -0.640", "H 0.890 -0.218 -1.517", "H -0.354 -1.887 -3.405", "H -1.267 0.282 -4.179", "H 3.082 -1.988 -0.495", "H 1.067 -2.439 0.298", "H -1.157 0.196 1.423", "H 0.121 0.893 2.299", "H -0.519 1.687 0.926", "H -1.421 1.583 2.354", "H 1.976 -0.185 2.279", "H 1.629 -0.219 3.793", "H -2.031 -1.200 -0.176", "H -0.916 -1.883 0.621", "H 0.561 3.100 -0.628", "H -0.007 1.804 -1.259"], "saddle 3": ["O 1.359 0.139 0.953", "Si 2.680 -0.047 1.867", "As -0.371 -2.219 0.063", "F 3.999 -0.188 0.912", "N -1.474 1.421 -1.291", "O 1.336 1.095 -1.645", "O -2.830 -1.032 -1.921", "O -0.886 1.644 1.488", "H 0.733 -0.827 0.642", "H 2.644 -1.296 2.658", "H 2.933 1.147 2.699", "H -0.612 -2.931 1.394", "H 0.687 -3.228 -0.384", "H -1.445 1.535 -0.254", "H -1.884 2.254 -1.725", "H -2.034 0.577 -1.542", "H -0.487 1.301 -1.608", "H 1.433 0.761 -0.721", "H 1.622 0.357 -2.205", "H -2.222 -1.577 -1.365", "H -3.701 -1.138 -1.507", "H -0.054 1.121 1.385", "H -1.427 1.129 2.106"], "the products' complex": ["O 1.053 0.417 0.522", "Si 1.489 1.915 0.818", "As -2.796 1.527 -0.256", "F 1.332 2.851 -0.527", "N -0.077 -0.608 -1.686", "O 2.395 -1.882 0.391", "O -0.193 -2.955 0.061", "O -0.999 -0.827 1.719", "H -0.236 -0.316 1.328", "H 0.636 2.603 1.821", "H 2.924 2.065 1.175", "H -3.832 2.634 -0.411", "H -1.627 2.448 -0.580", "H 0.383 -0.078 -0.882", "H -0.265 -1.565 -1.333", "H 0.547 -0.651 -2.498", "H -0.956 -0.156 -1.957", "H 2.826 -2.063 1.239", "H 1.977 -0.980 0.494", "H -0.621 -2.327 0.687", "H 0.763 -2.761 0.188", "H -2.944 1.063 -1.702", "H -1.782 -0.354 1.387"]}, "run_times": ["search by a learned potential (OrbMol-v2) plus a model of solvation, 4 runs (15 to 23 atoms): 397 to 1,637 s each on 16 vCPUs (AMD EPYC, Intel Xeon).", "convergence of saddles, with the descents to their ends, by B3LYP-D4 in C-PCM water, in PySCF, 23 runs (23 atoms): 69 to 1,065 s each on 8 vCPUs (AMD EPYC, Intel Xeon).", "relaxation of the lowest candidates by B3LYP-D4 in C-PCM water, in PySCF, 6 runs (23 atoms): 343 to 625 s each on 8 vCPUs (AMD EPYC, Intel Xeon).", "vibrations by B3LYP-D4 in C-PCM water, in PySCF, 7 runs (23 atoms): 475 to 1,134 s each on 16 vCPUs (AMD EPYC, Intel Xeon).", "def2-TZVPD single points in PySCF, in four functionals in SMD water, and in ωB97M-V also in C-PCM and a vacuum, 15 runs (2 to 23 atoms): 11 to 670 s each on 4 vCPUs (AMD EPYC, Intel Xeon).", "search by a learned potential (OrbMol-v2) plus a model of solvation, 4 runs (2 to 8 atoms): 11 to 99 s each on 4 vCPUs (AMD EPYC).", "relaxation of the lowest candidates by B3LYP-D4 in C-PCM water, in PySCF, 5 runs (2 to 15 atoms): 12 to 152 s each on 4 vCPUs (AMD EPYC, Intel Xeon).", "vibrations by B3LYP-D4 in C-PCM water, in PySCF, 5 runs (2 to 15 atoms): 7 to 250 s each on 4 vCPUs (AMD EPYC)."]}